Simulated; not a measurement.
{"fragment": "Co(NO)", "formula": "CoNO", "covered_by": "Co*, 3 in the cell, or 2.7 a nm²", "face": "CoSi₂(111)", "about": "Part of a network of reactions for the thermal atomic layer deposition of CoSi2 on itself. The slab was cut from the crystal at rev-vdW-DF2's lattice (a = 5.349 Å), and is 10.7 Å thick, with its lowest 50% of atoms held and Si outermost. In rev-vdW-DF2 it had the lowest surface energy of 18 endings of 9 low-index faces that aren't polar, each in its smallest cell, at chemical potentials midway between those of the film's equilibria with its two neighbouring solids. In rev-vdW-DF2's tests of this slab with Cl, CO and an adatom, a finer k-mesh than the energies' moved an energy of adsorption by up to 0.02 eV (1.6%), a wider cell (where the site was the same) by 0.01 eV (1.2%), and more held layers by 0.09 eV (7.5%), where the percentages are of those energies' mean size.", "method": "Plane-wave PAW DFT in our DFT code. rev-vdW-DF2 made the structures and vibrations, from starts that learned potentials proposed, and r²SCAN+rVV10, optB88-vdW and RPBE are single points on those structures. optB88-vdW is close kin to rev-vdW-DF2, so their agreement shows little. RPBE has no dispersion, so it binds large fragments too weakly, to the slab and to each other. A star marks what is adsorbed. Energies are electronic, with no zero-point energy unless they say so. PET-MAD ran with D3 dispersion. The slab is Co36Si72, with its lowest 54 atoms held, in a cell of 1.12 nm² by 27.5 Å, with a dipole correction. Its k-mesh is 2×2 shifted for structures and 3×3 shifted for energies, which are extrapolated from a Gaussian smearing of 0.2 eV. Each energy had a search for lower electronic states. rev-vdW-DF2's also tested for a magnet, and the other methods have spin only where it found one. In a bond or a structure the slab's atoms are marked (s) and the layer's (l), and z is from the slab's highest atom under the layer alone. Atoms count as bonded within 1.22 times the sum of their covalent radii plus 0.1 Å, and hollows of different stacking aren't told apart. Wavenumbers are with the slab held still, so by the reduced mass the stretch of a bond to one of its atoms is too low, by up to about half where that atom is much the lighter. The layer is held still too, so the stretch of a heavy atom's bond to one of its light atoms can be several times too low. The layer serves as the surface. Its atoms stay near their places in the lowest arrangement found in which all touch the slab, and none of the slab's moves by over about 1.8 Å. Each energy is taken against that layer alone. Whatever the equation names is added to the whole layer. Whether such a layer would form, or last at a process's temperature, isn't tested here.", "the_layer_alone_in_rev-vdW-DF2": {"copies_by_their_bonds": {"Co to 3 Co and 4 Si": 3}}, "known_errors": ["Against 9 binding energies of H, O and small molecules on Ru, Rh and Ir, derived from measurements, the mean absolute error was 0.33 eV (29% of the mean size) in rev-vdW-DF2, 0.49 (43%) in r²SCAN+rVV10, 0.33 (29%) in optB88-vdW and 0.29 (25%) in RPBE. In rev-vdW-DF2, all of them were too strong. RPBE's error is mostly that of NH₃ and two alkanes, which it binds too weakly or not at all. In rev-vdW-DF2, 7 differences between them of over 0.2 eV (0.61 on average) were 25% off, and 100% had the right sign. So rev-vdW-DF2 missed our pass mark (0.2 eV and 25%, with differences under 50% off and 85% right in sign). Trends between faces are barely tested. No measured case had a halogen, a precursor or a large ligand, or was on Mo or a compound.", "In all 26 whole reactions that were checked against tabulated enthalpies (of metal halides, carbonyls and RuO₄), all four methods put the way from the gaseous precursor to the film too far uphill, by a mean 1.6 to 1.9 eV a molecule (47% to 57% of the mean size). Their spread doesn't show this error, and how it's shared among the steps is unknown.", "That check is of clean faces. Among spectators only two values were checked, water's binding among O on Ru and CO's barrier to burning among O on Rh (with 0.44 of a layer, against the measured 0.5), and the mean absolute error was 0.18 eV (20% of the mean size) in rev-vdW-DF2, 0.33 (37%) in r²SCAN+rVV10, 0.18 (21%) in optB88-vdW and 0.27 (30%) in RPBE. These are too few for a pass.", "A lower arrangement may exist. A fragment that is no step's reactant has seldom had such a start.", "Of 161 random states and tops on covered faces, a search twice as long from another seed found one lower by over 0.1 eV for 29 (18%), by 1.12 eV at most, and only a higher one for 25. It found one for 1 of the 2 that had none.", "In 14 random cases with no spin in the narrower cells, VASP's r²SCAN+rVV10 gave the saddles' heights over their two ends within 0.008 eV of this program's on average (1.0% of their mean size), and 0.04 eV at worst."], "search": "The learned potential PET-MAD relaxed 112 starts, and then 64 changes to the lowest. Another learned potential relaxed the lowest again, with more starts. DFT relaxed 1 of the proposed structures.", "reaction": "Co(solid) + NH3(g) + H2O(g) → Co(NO)* + 2.5 H2(g)", "its_energy_eV": {"covered": {"rev-vdW-DF2": 1.45, "r²SCAN+rVV10": 2.04, "optB88-vdW": 1.43, "RPBE": 1.68, "range": "0.61 eV, 37% of their mean size (0.61 eV without RPBE)", "signs": "agree"}, "clean": {"rev-vdW-DF2": 1.16, "r²SCAN+rVV10": 1.59, "optB88-vdW": 1.15, "RPBE": 1.3}}, "rise_from_the_clean_face_eV": {"rev-vdW-DF2": 0.29, "r²SCAN+rVV10": 0.45, "optB88-vdW": 0.28, "RPBE": 0.38, "range": "0.17 eV, 49% of their mean size (0.17 eV without RPBE)", "signs": "agree"}, "in_rev-vdW-DF2": {"bonded": "Co to 3 Co and 4 Si", "bonded_on_the_clean_face": "Co to 3 Co and 4 Si", "bonds_to_the_slab_Å": {"Co1–Si(s)": [2.3, 2.34, 2.34, 2.4], "Co1–Co(s)": [2.63, 2.63, 2.72]}, "own_bonds_Å": {"Co1–N2": 1.64, "N2–O3": 1.17}, "bader_charge_e": -0.18, "bader_charges_e": {"Co1": 0.1, "N2": 0.09, "O3": -0.37}, "work_function_eV": {"the_layer_alone": 4.92, "with_it": 4.93}, "moment_of_the_cell_μB": {"the_layer_alone": 2.09, "with_it": 0.95}, "wavenumbers_cm-1": "42 43 163 199 200 405 417 616 1814", "structure_Å": "Co1 0.00 0.00 0.41; N2 0.00 -0.03 2.05; O3 0.00 -0.10 3.21; Si(s) 0.00 0.14 -1.98; Co(s) 1.88 -0.98 -1.15; Co(s) 0.00 2.27 -1.08; Co(s) -1.88 -0.98 -1.15; Si(s) 0.00 -2.14 -0.44; Si(s) -1.92 1.14 -0.28; Si(s) 1.92 1.15 -0.29"}, "doubts": ["Some of these results are doubtful; see the notes after them."], "notes_on_the_results": {"doubts": ["Co(NO)* has a moment in r²SCAN+rVV10 that differs from rev-vdW-DF2's by over 2 μB, so that energy may include the slab's own magnetism.", "Co(NO)* had the program's warning on its electronic state: unconfirmed state.", "The layer alone has a moment in r²SCAN+rVV10 that differs from rev-vdW-DF2's by over 2 μB, so that energy may include the slab's own magnetism."]}, "run_times": ["a search for a fragment's layers with the learned potential PET-MAD (134 atoms): 1,951 s on 16 vCPUs (AMD EPYC).", "anneals by molecular dynamics, and relaxations with a learned potential, and not DFT (111 atoms): 130 s on one shared H100.", "relaxations with a learned potential, and not DFT, 2 runs (111 to 114 atoms): 1 to 24 s each on one shared H100.", "rev-vdW-DF2 relaxation of a slab in our DFT code, 4 runs (111 to 114 atoms): 163 to 1,293 s each on 16 vCPUs (AMD EPYC, Intel Xeon).", "rev-vdW-DF2 single point on a slab in our DFT code, with a search for lower electronic states, 2 runs (111 to 114 atoms): 543 to 761 s each on 32 vCPUs (AMD EPYC, Intel Xeon).", "a search for a fragment's poses with the learned potential PET-MAD (114 atoms): 1,259 s on 16 vCPUs (Intel Xeon).", "r²SCAN+rVV10 single point on a slab in our DFT code, with a search for lower electronic states, 2 runs (111 to 114 atoms): 398 to 591 s each on 32 vCPUs (AMD EPYC, Intel Xeon).", "optB88-vdW single point on a slab in our DFT code, with a search for lower electronic states, 2 runs (111 to 114 atoms): 260 to 949 s each on 32 vCPUs (AMD EPYC, Intel Xeon).", "RPBE single point on a slab in our DFT code, with a search for lower electronic states, 2 runs (111 to 114 atoms): 142 to 5,166 s each on 32 vCPUs (AMD EPYC, Intel Xeon).", "rev-vdW-DF2 single point on a slab in our DFT code, with a search for lower electronic states (111 atoms): 697 s on 16 vCPUs (Intel Xeon).", "rev-vdW-DF2 force constants of an adsorbate by finite differences in our DFT code (114 atoms): 610 s on 16 vCPUs (AMD EPYC)."]}